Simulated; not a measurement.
{"step": "HCHO* → HCO* + H*", "face": "Al₃Ti(110)", "about": "Part of a network of reactions for the thermal atomic layer deposition of Al3Ti on itself. The slab was cut from the crystal at rev-vdW-DF2's lattice (a = 3.833, c = 8.610 Å), and is 8.1 Å thick, with its lowest 57% of atoms held and Al outermost. In rev-vdW-DF2 it had the lowest surface energy of 23 endings of 9 low-index faces that aren't polar, each in its smallest cell, at chemical potentials midway between those of the film's equilibria with its two neighbouring solids. In rev-vdW-DF2's tests of this slab with Cl, CO and an adatom, a finer k-mesh than the energies' moved an energy of adsorption by up to 0.03 eV (1.9%), a wider cell (where the site was the same) by 0.007 eV (0.5%), and more held layers by 0.07 eV (4.5%), where the percentages are of those energies' mean size.", "method": "Plane-wave PAW DFT in our DFT code. rev-vdW-DF2 made the structures and vibrations, from starts that learned potentials proposed, and r²SCAN+rVV10, optB88-vdW and RPBE are single points on those structures. optB88-vdW is close kin to rev-vdW-DF2, so their agreement shows little, and RPBE has no dispersion, so it binds large fragments too weakly. A star marks what is adsorbed. Each fragment is alone in its cell on a clean face, where a film that grows is crowded and rough. Energies are electronic, with no zero-point energy unless they say so. The slab is Al66Ti18, with its lowest 48 atoms held, in a cell of 1.40 nm² by 22.5 Å, with a dipole correction. Its k-mesh is 2×2 shifted for structures and 3×3 shifted for energies, which are extrapolated from a Gaussian smearing of 0.2 eV. Each energy had a search for lower electronic states. rev-vdW-DF2's also tested for a magnet, and the other methods have spin only where it found one. Wavenumbers are with the slab held still, so by the reduced mass the stretch of a bond to one of its atoms is too low, by up to about half where that atom is much the lighter. Reactants and products are each at their lowest found, and apart, from runs that aren't among those timed here. Free molecules and solids were relaxed in rev-vdW-DF2 too, in cells and meshes of their own, and each method has one cutoff for them and the slab. Atoms count as bonded within 1.22 times the sum of their covalent radii plus 0.1 Å, and hollows of different stacking aren't told apart.", "search": "The learned potential PET-MAD began 18 scans and 40 guesses with the bonds half made, and refined the lowest, which it also tried at 24 other places. Another learned potential climbed from 32 copies of the lowest tops. DFT tried 3 of the lowest paths, and a lower one may exist. Moves between sites and conformers are taken to be faster than the step. One calculator jumped between all these structures, which is the likely cause of any warning on its trajectory's energy.", "known_errors": ["Against 15 barriers of small molecules on Ru, Rh, Ir and NiAl, derived from measurements (three are those of functionals that match molecular beams, one of them RPBE), the mean absolute error was 0.41 eV (46% of the mean size) in rev-vdW-DF2, 0.50 (55%) in r²SCAN+rVV10, 0.35 (39%) in optB88-vdW and 0.16 (18%) in RPBE. On average rev-vdW-DF2 put the 7 from the gas 0.56 eV (77%) too low, the 5 splittings on the surface 0.29 eV (31%) too low and the 3 recombinations 0.28 eV (22%) too high. In rev-vdW-DF2, 29 differences between them of over 0.2 eV (0.87 on average) were 58% off, and 86% had the right sign. So rev-vdW-DF2 missed our pass mark (0.2 eV and 25%, with differences under 50% off and 85% right in sign). RPBE met it. Trends between faces are barely tested. No measured case had a halogen, a precursor or a large ligand, or was on Mo or a silicide.", "A random 162 steps were searched again on PET-MAD alone, about three times as hard and from another seed. In rev-vdW-DF2 its top was over 0.1 eV lower (about 14% of a typical barrier) in 24, and that much higher in 11. Only 10 of the lower ones were converged saddles that lead to the products, and those were at most 0.5 eV lower.", "As a test of the program alone, VASP made r²SCAN+rVV10 single points on the same structures for 1099 steps of smaller fragments without spin. Its barriers differed from our DFT code's by a mean 0.004 eV (0.6% of their mean size), and by at most 0.03."], "outcome": "The top is a saddle that was converged on DFT's forces, with a negative curvature along its mode. DFT relaxations from its two sides gave the structures before and after it. Those could stop at 0.05 eV/Å, so either may be a shelf and no true minimum.", "top_above_the_reactants_eV": {"rev-vdW-DF2": 0.84, "r²SCAN+rVV10": 0.86, "optB88-vdW": 0.95, "RPBE": 0.9, "range": "0.11 eV, 12% of their mean size (0.11 eV without RPBE)"}, "top_above_the_free_molecule_eV": {"rev-vdW-DF2": -0.76, "r²SCAN+rVV10": -0.83, "optB88-vdW": -0.75, "RPBE": 0.08, "range": "0.91 eV, 150% of their mean size (0.08 eV without RPBE)", "signs": "differ, but only by RPBE's"}, "reaction_energy_eV": {"rev-vdW-DF2": 0.47, "r²SCAN+rVV10": 0.45, "optB88-vdW": 0.53, "RPBE": 0.54, "range": "0.09 eV, 18% of their mean size (0.08 eV without RPBE)", "signs": "agree"}, "rates": {"about": "By transition-state theory, at kT/h over the highest in free energy of the top and the two sides, with no tunnelling, diffusion or count of equivalent paths. Where two fragments meet, a constant is per site, and is to be multiplied by both coverages. The adsorbate's atoms vibrate harmonically on a rigid slab, with imaginary modes and those under 50 cm⁻¹ raised to that, which understates the entropy of what is loosely bound.", "°C": [200, 300, 400], "forward": {"rev-vdW-DF2_zero_point_change_to_the_top_eV": -0.21, "rev-vdW-DF2_prefactor_over_the_top_at_300_°C_per_s": "9.9e+12", "log10_rate_constant_per_s": {"rev-vdW-DF2": [6.2, 7.5, 8.4], "r²SCAN+rVV10": [5.9, 7.2, 8.2], "optB88-vdW": [5.1, 6.5, 7.6], "RPBE": [5.5, 6.9, 7.9], "range": [1.1, 1.0, 0.8], "range_without_RPBE": [1.1, 1.0, 0.8]}}, "backward": {"rev-vdW-DF2_zero_point_change_to_the_top_eV": -0.04, "rev-vdW-DF2_prefactor_over_the_top_at_300_°C_per_s": "1.0e+13", "log10_rate_constant_per_s": {"rev-vdW-DF2": [9.4, 10.1, 10.6], "r²SCAN+rVV10": [9.0, 9.7, 10.2], "optB88-vdW": [9.0, 9.8, 10.3], "RPBE": [9.5, 10.2, 10.6], "range": [0.5, 0.5, 0.4], "range_without_RPBE": [0.4, 0.4, 0.4]}}, "from_the_gas": {"about": "Of an ideal gas that is trapped at every collision, and then either leaves or takes this step, on 15 sites a nm².", "collisions_per_site_and_s_at_10_Pa": [15000.0, 13000.0, 12000.0], "log10_chance_per_collision": {"rev-vdW-DF2": [0.0, 0.0, 0.0], "r²SCAN+rVV10": [0.0, 0.0, 0.0], "optB88-vdW": [0.0, 0.0, 0.0], "RPBE": [-3.9, -3.9, -3.8], "range": [3.9, 3.9, 3.8], "range_without_RPBE": [0.0, 0.0, 0.0]}}}, "in_rev-vdW-DF2": {"apart": {"HCHO*": "C to 1 Al; O to 1 Al and 1 Ti", "HCO*": "C to 2 Al and 1 Ti; O to 2 Al", "H*": "H to 2 Al and 1 Ti"}, "along_the_path": {"before": {"eV_against_the_top_on_the_structures_mesh": -0.64, "parting_C1–H3_Å": 1.12, "bonded": "C to 1 Al and 1 Ti; O to 2 Al"}, "top": {"eV_against_the_top_on_the_structures_mesh": 0.0, "parting_C1–H3_Å": 1.76, "bonded": "C to 1 Al and 1 Ti; H to 1 Al and 1 Ti; O to 2 Al"}, "after": {"eV_against_the_top_on_the_structures_mesh": -0.21, "parting_C1–H3_Å": 2.48, "bonded": "C to 1 Al and 1 Ti; H to 2 Al and 1 Ti; O to 2 Al"}}, "at_the_top": {"bonds_to_the_slab_Å": {"C1–Ti(s)": [2.1], "C1–Al(s)": [2.12], "H3–Ti(s)": [1.85], "H3–Al(s)": [1.92], "O4–Al(s)": [1.87, 1.95]}, "own_bonds_Å": {"C1–H2": 1.1, "C1–O4": 1.46}, "bader_charge_e": -2.24, "bader_charges_e": {"C1": -0.37, "H2": 0.03, "H3": -0.53, "O4": -1.38}, "work_function_eV": {"clean": 4.3, "with_it": 4.23}, "d_band_centre_of_the_bonded_atoms_when_clean_eV": 1.23, "largest_move_of_a_slab_atom_Å": 0.27, "wavenumbers_cm-1": "723i 199 258 308 397 462 507 775 816 1213 1339 2960", "structure_Å": "C1 0.00 0.00 0.80; H2 0.42 -0.50 1.69; H3 -1.30 -1.13 0.41; O4 -0.48 1.31 1.23; Ti(s) -0.38 -0.72 -1.14; Al(s) 1.05 1.70 0.09; Al(s) -1.73 -2.95 -0.01; Al(s) -1.88 1.64 0.03"}}, "notes": ["No barrier was sought between the gas and its adsorbed state."], "run_times": ["a search for a fragment's poses with the learned potential PET-MAD (88 atoms): 158 s on 16 vCPUs (AMD EPYC).", "a search for a step's saddles with the learned potential PET-MAD (88 atoms): 1,070 s on 16 vCPUs (Intel Xeon).", "rev-vdW-DF2 search for a saddle and its ends in our DFT code, with the learned potential PET-MAD choosing the steps (88 atoms): 1,750 s on 16 vCPUs (Intel Xeon).", "rev-vdW-DF2 relaxation of a slab in our DFT code (84 atoms): 22 s on 16 vCPUs (AMD EPYC).", "rev-vdW-DF2 single point on a slab in our DFT code, with a search for lower electronic states, 3 runs (84 to 88 atoms): 23 to 285 s each on 16 vCPUs (AMD EPYC).", "r²SCAN+rVV10 single point on a slab in our DFT code, with a search for lower electronic states, 2 runs (84 to 88 atoms): 110 to 141 s each on 16 vCPUs (AMD EPYC).", "optB88-vdW single point on a slab in our DFT code, with a search for lower electronic states, 2 runs (84 to 88 atoms): 30 to 43 s each on 16 vCPUs (AMD EPYC).", "RPBE single point on a slab in our DFT code, with a search for lower electronic states, 2 runs (84 to 88 atoms): 31 to 43 s each on 16 vCPUs (AMD EPYC, Intel Xeon).", "searches for saddles and their ends with a learned potential, and not DFT (88 atoms): 16 s on one shared H100.", "rev-vdW-DF2 force constants of an adsorbate by finite differences in our DFT code (88 atoms): 348 s on 16 vCPUs (Intel Xeon)."]}